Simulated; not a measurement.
{"step": "NH3* + I* → NH2* + HI*", "face": "Co(0001)", "about": "Part of a network of reactions for the thermal atomic layer deposition of Co on itself. The slab was cut from the crystal at rev-vdW-DF2's lattice (a = 2.478, c = 4.003 Å), and is 6.0 Å thick, with its lowest 50% of atoms held. It's a magnet in rev-vdW-DF2, with up to 1.7 μB on an atom, and the learned potentials that proposed its structures take no spin. In rev-vdW-DF2's tests of this slab with Cl, CO and an adatom, a finer k-mesh than the energies' moved an energy of adsorption by up to 0.02 eV (1.2%), a wider cell (where the site was the same) by 0.01 eV (0.7%), and more held layers by 0.02 eV (0.9%), where the percentages are of those energies' mean size. r²SCAN+rVV10 makes the clean slab a stronger magnet than rev-vdW-DF2 does (1.80 μB an atom against 1.67), and can stand apart on it: counted from CH₄ and H₂, it puts a C atom 0.67 eV higher, against at most 0.13 on the pure metals without spin.", "method": "Plane-wave PAW DFT in our DFT code. rev-vdW-DF2 made the structures and vibrations, from starts that learned potentials proposed, and r²SCAN+rVV10, optB88-vdW and RPBE are single points on those structures. optB88-vdW is close kin to rev-vdW-DF2, so their agreement shows little, and RPBE has no dispersion, so it binds large fragments too weakly. A star marks what is adsorbed. Each fragment is alone in its cell on a clean face, where a film that grows is crowded and rough. Energies are electronic, with no zero-point energy unless they say so. The slab is Co64, with its lowest 32 atoms held, in a cell of 0.85 nm² by 22.5 Å, with a dipole correction. Its k-mesh is 2×2 shifted for structures and 3×3 shifted for energies, which are extrapolated from a Gaussian smearing of 0.2 eV. Each energy had a search for lower electronic states. rev-vdW-DF2's also tested for a magnet, and the other methods have spin only where it found one. Reactants and products are each at their lowest found, and apart, from runs that aren't among those timed here.", "search": "The learned potential PET-MAD began 36 scans and 80 guesses with the bonds half made, and refined the lowest.", "known_errors": ["Against 9 binding energies of H, O and small molecules on Ru, Rh and Ir, derived from measurements, the mean absolute error was 0.33 eV (29% of the mean size) in rev-vdW-DF2, 0.49 (43%) in r²SCAN+rVV10, 0.33 (29%) in optB88-vdW and 0.29 (25%) in RPBE. In rev-vdW-DF2, all of them were too strong. RPBE's error is mostly that of NH₃ and two alkanes, which it binds too weakly or not at all. In rev-vdW-DF2, 7 differences between them of over 0.2 eV (0.61 on average) were 25% off, and 100% had the right sign. So rev-vdW-DF2 missed our pass mark (0.2 eV and 25%, with differences under 50% off and 85% right in sign). Trends between faces are barely tested. No measured case had a halogen, a precursor or a large ligand, or was on Mo or a compound.", "A random 162 steps were searched again on PET-MAD alone, about three times as hard and from another seed. In rev-vdW-DF2 its top was over 0.1 eV lower (about 14% of a typical barrier) in 24, and that much higher in 11. Only 10 of the lower ones were converged saddles that lead to the products, and those were at most 0.5 eV lower.", "As a test of the program alone, VASP made r²SCAN+rVV10 single points on the same structures for 1099 steps of smaller fragments without spin. Its barriers differed from our DFT code's by a mean 0.004 eV (0.6% of their mean size), and by at most 0.03."], "outcome": "Its barrier is unknown, which doesn't show that the step is slow. The search with the potential found no path from these reactants to these products.", "reaction_energy_eV": {"rev-vdW-DF2": 2.0, "r²SCAN+rVV10": 2.09, "optB88-vdW": 2.01, "RPBE": 2.12, "range": "0.12 eV, 6% of their mean size (0.09 eV without RPBE)", "signs": "agree"}, "run_times": ["a search for a fragment's poses with the learned potential PET-MAD (68 atoms): 150 s on 16 vCPUs (Intel Xeon).", "a search for a step's saddles with the learned potential PET-MAD (69 atoms): 1,038 s on 16 vCPUs (Intel Xeon)."]}